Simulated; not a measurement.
{"formula": "CsNaP3", "space_group": "Fmmm", "property": "relaxed structure and formation energy", "method": {"name": "r²SCAN+rVV10", "program": "dft"}, "notes": ["A learned potential took the relaxation's first steps, and DFT finished it. No distortion of lower symmetry was looked for, except any that an order of spins or orbitals brings, so the crystal may be unstable against one.", "The hull is built from a list of measured and predicted phases of these elements, in the same method. Most of those were relaxed by a learned potential and then loosely by DFT, which in a few left the potential's cell as it was.", "A label such as P1 counts that element's sites, in the structure's order.", "The formation energy is relative to bcc Cs, bcc Na and black P (measured enthalpies usually start from red P or else from white P, which lies higher).", "Our list of phases has no other structure of this formula, so none was compared."], "caution": "Some of these results are doubtful; see the notes after them.", "values": {"formation_energy_eV_per_atom": -0.488, "energy_above_hull_meV_per_atom": 61, "cohesive_energy_eV_per_atom": 3.0, "band_gap_eV": 0.23, "gap_is_direct": false, "least_direct_gap_eV": 0.86, "density_g_per_cm3": 2.92, "volume_Å3_per_atom": 28.29, "magnetic_order": "none", "dimensions_of_bonding": 3, "is_polar": false, "nearest_neighbours_Å": {"P–P": 2.15, "Na–P": 3.11, "Cs–P": 3.55}, "neighbours": {"Cs": "8 P (4 at 3.55 and 4 at 3.70 Å)", "Na": "10 P (2 at 3.11, 4 at 3.17 and 4 at 3.18 Å)", "P1": "2 P at 2.15 Å (124° apart), 2 Na at 3.11 Å and 4 Cs at 3.55 Å", "P2": "2 P at 2.15 and 2.16 Å (118° apart), 4 Na (2 at 3.17 and 2 at 3.18 Å) and 2 Cs at 3.70 Å"}, "shortest_distances_of_other_pairs_Å": {"Cs–Cs": 3.92, "Na–Na": 3.92}, "lowest_mixture_of_other_formulas": [{"formula": "Cs2P3", "space_group": "Fmmm", "share_of_atoms": 0.333, "formation_energy_eV_per_atom": -0.621, "structure_is_from": "the Materials Project"}, {"formula": "Cs2NaP7", "space_group": "P2_1/c", "share_of_atoms": 0.333, "formation_energy_eV_per_atom": -0.517, "structure_is_by_analogy": true}, {"formula": "NaP", "space_group": "P2_1/c", "share_of_atoms": 0.333, "formation_energy_eV_per_atom": -0.509, "structure_is_by_analogy": true}], "energy_above_that_mixture_meV_per_atom": 61}, "structure": {"cell": {"a": 7.841, "b": 8.994, "c": 16.05}, "sites": [["Cs", "8f", 0.25, 0.25, 0.25], ["Na", "8h", 0, 0.2434, 0], ["P", "8i", 0, 0, 0.3701], ["P", "16n", 0.2427, 0, 0.4328]], "relaxed_in": "r²SCAN+rVV10", "before_relaxation": {"source": "a calculated one from the Open Quantum Materials Database", "space_group": "Fmmm", "cell": {"a": 7.991, "b": 9.118, "c": 16.087}, "sites": [["Cs", "8f", 0.25, 0.25, 0.25], ["Na", "8h", 0, 0.2413, 0], ["P", "8i", 0, 0, 0.3688], ["P", "16n", 0.2388, 0, 0.4325]]}}, "notes_on_the_results": {"notes": ["With a gap as narrow as this crystal's, r²SCAN+rVV10 can put the wrong valley lowest, as it does in Ge.", "Through its 10 P, Na shares faces with 4 Na, and edges with 4 Na. That count leaves out Cs.", "The NaP in the mixture lies 6 meV per atom below a measured form, which is in space group P2_12_12_1 (COD 1528277).", "No moments survive from a start with parallel spins.", "The band gap is indirect, from the zone-boundary point k = (0, 1, 0) to Γ. The least direct gap lies at the zone-boundary point k = (0, 1, 0). Here k is in the reciprocal axes of the conventional cell.", "In r²SCAN+rVV10, a gap as narrow as this crystal's is often half the real one, or less."], "on_the_method": {"known_error": "On compounds with a large volume per atom in our tests, it missed measured formation enthalpies by 0.06 eV per atom and volumes by 1.7% on average. Its competing phases and elements may have used any of our builds. Put on one zero, their energies agreed within 0.13 meV per atom in nine of ten, but about one magnetic run in fifty ended in another state."}}, "run_times": {"relaxation_and_ground_state": ["The learned potential PET-MAD, first guess at the structure, which DFT may not use (10 atoms): 11 s on 4 vCPUs (AMD EPYC).", "r²SCAN+rVV10 single point, 4 runs (10 atoms): from 11 s (48 k-points, light settings) to 18 s (147 k-points) on 4 vCPUs (Intel Xeon), summing to 61 s.", "r²SCAN+rVV10 relaxation (10 atoms, 75 k-points, 6 steps): 11 s on 16 vCPUs (Intel Xeon).", "r²SCAN+rVV10 single point with band energies (10 atoms, 96 k-points, bands at 88 k-points): 8 s on 16 vCPUs (Intel Xeon).", "r²SCAN+rVV10 single point with band energies (10 atoms, 96 k-points, bands at 15 k-points): 18 s on 4 vCPUs (Intel Xeon).", "Together these used 11 vCPU-minutes."]}}